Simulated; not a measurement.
{"formula": "Zn4V2O9", "space_group": "P2_1", "property": "Seebeck coefficient against doping and temperature", "of": {"carriers": "holes"}, "method": {"name": "Boltzmann equation at a constant relaxation time, on r²SCAN's bands with spin–orbit coupling", "program": "The DFT code and BoltzTraP2 26.3.1", "known_error": "In our only tests with gaps over 1 eV in r²SCAN, on three oxides and TiCoSb, whose gaps reach 2.2 eV, it fell short of all 14 measured coefficients, typically by a third. Our checks add no k-points between the lines that a note describes, so a value can occasionally be off by several times what they show, above all where many bands cross near an edge, as in a supercell."}, "notes": ["Each mass is that of one parabolic band with as many holes and the same conductivity or Seebeck coefficient.", "While one sign of carrier conducts, the coefficient depends on how the relaxation time changes with energy, and not on its length. The second set of values has scattering in proportion to the density of states, which in doped crystals missed measurements by more, nearly always falling short, and sometimes had the wrong sign.", "The highest power factor is sought among the dopings of 10¹⁷ to 10²¹ per cm³ that give the coefficient the carriers' own sign, and leave the Fermi level within 0.5 eV of the gap.", "Doping only moves the Fermi level in the static crystal's bands, which is crude at 10²¹ per cm³. Phonon drag and polarons are left out, and whether the crystal can be so doped or so heated isn't calculated.", "The remaining notes are on the crystal's structure and ground state.", "In our tests on thirteen oxides of pentavalent V, the gap in r²SCAN was from 13% narrower than the measured one to 30% wider, and more often wider."], "caution": "Some of these results are doubtful; see the notes after them.", "structure": {"cell": {"a": 9.668, "b": 8.135, "c": 10.326, "beta": 117.27}, "sites": [["Zn", "2a", 0.0635, 0, 0.2366], ["Zn", "2a", 0.0664, 0.3882, 0.2273], ["Zn", "2a", 0.1936, 0.7517, 0.0823], ["Zn", "2a", 0.2518, 0.0068, 0.7402], ["Zn", "2a", 0.2607, 0.3816, 0.7376], ["Zn", "2a", 0.285, 0.7031, 0.3885], ["Zn", "2a", 0.3976, 0.4536, 0.2069], ["Zn", "2a", 0.4403, 0.0301, 0.2824], ["V", "2a", 0.0425, 0.7037, 0.5565], ["V", "2a", 0.144, 0.1748, 0.0035], ["V", "2a", 0.3598, 0.1894, 0.5202], ["V", "2a", 0.4678, 0.6776, 0.9696], ["O", "2a", 0.0115, 0.1824, 0.0794], ["O", "2a", 0.0581, 0.878, 0.6616], ["O", "2a", 0.0796, 0.5307, 0.6683], ["O", "2a", 0.0716, 0.3144, 0.8707], ["O", "2a", 0.131, 0.1964, 0.6013], ["O", "2a", 0.1377, 0.9768, 0.9455], ["O", "2a", 0.1848, 0.718, 0.5096], ["O", "2a", 0.1863, 0.1892, 0.3658], ["O", "2a", 0.2214, 0.5411, 0.2342], ["O", "2a", 0.2591, 0.8911, 0.2555], ["O", "2a", 0.3205, 0.2277, 0.1486], ["O", "2a", 0.3456, 0.195, 0.8852], ["O", "2a", 0.3461, 0.6294, 0.0454], ["O", "2a", 0.3825, 0.3713, 0.6076], ["O", "2a", 0.3972, 0.0253, 0.6404], ["O", "2a", 0.4154, 0.8555, 0.878], ["O", "2a", 0.4482, 0.5263, 0.8454], ["O", "2a", 0.4987, 0.1765, 0.4597]], "relaxed_in": "r²SCAN", "starting_structure": "a measured one from the Crystallography Open Database"}, "values": {"net_doping_per_cm3": [1e+18, 1e+19, 1e+20, 1e+21], "seebeck_coefficient_microvolt_per_K": {"300 K": [684, 486, 288, 101], "600 K": [739, 540, 342, 142], "900 K": [763, 564, 366, 164]}, "seebeck_coefficient_with_scattering_by_density_of_states_microvolt_per_K": {"300 K": [669, 471, 274, 97], "600 K": [728, 530, 331, 132], "900 K": [750, 552, 353, 150]}, "seebeck_coefficient_by_axis_microvolt_per_K": {"best conducting": {"300 K": [688, 490, 292, 103], "600 K": [739, 541, 342, 140], "900 K": [760, 561, 362, 158]}, "second": {"300 K": [630, 431, 232, 31], "600 K": [699, 501, 304, 129], "900 K": [770, 572, 375, 253]}, "third": {"300 K": [679, 481, 283, 104], "600 K": [806, 608, 412, 234], "900 K": [858, 660, 462, 212]}}, "conductivity_over_relaxation_time_1e18_per_ohm_m_s": {"300 K": [0.0089, 0.089, 0.89, 8.1], "600 K": [0.0076, 0.076, 0.75, 6.9], "900 K": [0.0062, 0.062, 0.61, 5.5]}, "conductivity_over_relaxation_time_by_axis_1e18_per_ohm_m_s": {"best conducting": {"300 K": [0.025, 0.25, 2.4, 23], "600 K": [0.021, 0.21, 2.1, 20], "900 K": [0.017, 0.17, 1.7, 15]}, "second": {"300 K": [0.0018, 0.018, 0.16, 0.85], "600 K": [0.00098, 0.0097, 0.094, 0.66], "900 K": [0.00073, 0.0072, 0.071, 0.64]}, "third": {"300 K": [0.00046, 0.0046, 0.046, 0.38], "600 K": [0.00048, 0.0048, 0.048, 0.51], "900 K": [0.00058, 0.0058, 0.058, 0.6]}}, "fermi_level_below_the_valence_band_top_eV": {"300 K": [-0.15, -0.09, -0.03, 0.06], "600 K": [-0.35, -0.23, -0.11, 0.04], "900 K": [-0.56, -0.38, -0.2, 0.0]}, "conductivity_mass_in_electron_masses": {"300 K": [3.1, 3.2, 3.2, 3.5], "600 K": [3.7, 3.7, 3.7, 4.1], "900 K": [4.6, 4.6, 4.6, 5.1]}, "seebeck_mass_in_electron_masses": {"300 K": [4.4, 4.4, 4.3, 3.6], "600 K": [3.3, 3.3, 3.3, 2.8], "900 K": [2.7, 2.7, 2.7, 2.3]}, "highest_power_factor_over_relaxation_time_1e10_W_per_m_K2_s": {"300 K": 10, "600 K": 15, "900 K": 15}, "doping_at_that_power_factor_per_cm3": {"300 K": 4e+20, "600 K": 6e+20, "900 K": 7e+20}, "seebeck_coefficient_at_that_power_factor_microvolt_per_K": {"300 K": 170, "600 K": 186, "900 K": 195}, "gap_of_these_bands_eV": 2.72}, "ground_state": {"method": "r²SCAN", "program": "dft", "energy_above_hull_meV_per_atom": 8, "magnetic_order": "none"}, "notes_on_the_results": {"notes": ["The bands have a gap of 2.72 eV, against a gap of 2.72 eV without spin–orbit coupling.", "Within 0.3 eV of their top, the valence bands have maxima at the zone-boundary point k = (0.5, 0, 0) (one valley), at the zone-boundary point k = (0.5, 0, −0.5) (one valley, 0.04 eV lower), at Γ (one valley, 0.16 eV lower) and at the zone-boundary point k = (0, 0, 0.5) (one valley, 0.27 eV lower). Here k is in the reciprocal axes of the conventional cell. Valleys with a barrier of under 15 meV between them count as one. Where two bands cross, the interpolation can make the crossing look like a valley.", "The sums count the calculated bands' states within 1.2 eV of the band edges, with BoltzTraP2's limit on the Fermi function's argument (fd._FD_XMAX) set to 60. For the second set, our script finds the mean squared velocity at each energy in bins of 0.005 meV, on up to eight randomly shifted k-meshes.", "BoltzTraP2 interpolated the bands from 401 k-points that symmetry leaves distinct, and misses further points near the edges by about 1 meV. The crystal's lattice planes lie up to 9.2 Å apart, so each k-point near a band edge was put on a line of 16 across the zone, at right angles to those planes. As a check, the sums were repeated with lines of half as many, and with a Fourier series that is smoother from one line to the next, each time with other random shifts. That changes the given tables of Seebeck coefficients and conductivities by 2% or less, with a coefficient's size taken as at least 86 μV/K and at most 500.", "The values without an axis are for grains of all orientations side by side. In so low a symmetry the axes are the conductivity's principal ones, which are found anew at each doping and temperature. It can conduct under 5% as well along the second and along the third as it does at best, so the coefficient there is of little use."]}, "run_times": {"this_property": ["r²SCAN+SOC single point with band energies, 3 runs (60 atoms, 16 k-points): from 3.9 min to 7.4 min (both of those: bands at 42 k-points) on 16 vCPUs, summing to 16 min.", "r²SCAN+SOC single point with band energies, 5 runs (60 atoms, 16 k-points): from 9.2 min to 21 min (both of those: bands at 66 k-points) on 16 vCPUs (Intel Xeon), summing to 80 min.", "BoltzTraP2, band interpolation and Boltzmann transport, 3 runs (60 atoms, 82 bands): from 37 s (205 irreducible k-points) to 60 s (401 irreducible k-points) on 4 vCPUs, summing to 2.4 min.", "BoltzTraP2, band interpolation and search for valleys (60 atoms, 82 bands, 78 irreducible k-points): 2 s on 4 vCPUs (AMD EPYC).", "Together these used 26 vCPU-hours."]}}